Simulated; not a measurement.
{"formula": "BaCuIn2", "space_group": "Cmcm", "property": "vacancy", "of": {"defect": "Cu vacancy", "charge": 0}, "method": {"name": "r²SCAN supercell, relaxed in a fixed cell", "program": "dft", "known_error": "In 25 pure metals the vacancy's energy was 0.3 eV from the measured one on average and up to 1.1 eV off; no alloy or metallic compound was checked, and of magnetic compounds only two oxides, whose O vacancies were 0.3 and 0.9 eV too high."}, "notes": ["It is in a supercell of 48 atoms that repeats every 12.0 Å."], "caution": "Some of these results are doubtful; see the notes after them.", "values": {"formation_energy_with_its_atom_put_in_its_element_eV": 0.4, "the_same_with_no_atom_moved_eV": 0.45, "element_as": "fcc Cu (space group Fm-3m)", "change_of_net_moment_muB": 0.0}, "structure": {"cell": {"a": 4.4, "b": 12.627, "c": 7.842}, "sites": [["Ba", "4c", 0, 0.0416, 0.25], ["Cu", "4c", 0, 0.7655, 0.25], ["In", "8f", 0, 0.327, 0.0594]], "relaxed_in": "r²SCAN", "starting_structure": "a calculated one from the Alexandria database"}, "ground_state": {"method": "r²SCAN", "program": "dft", "energy_above_hull_meV_per_atom": 91, "magnetic_order": "none"}, "notes_on_the_results": {"notes": ["The energy with no atom moved is rough, since it adds the gain by relaxing as found on the relaxation's coarser k-points.", "Relaxing moves the nearest atoms: 6 In by 0.01 Å outwards on average.", "The final run's finer k-points raised the vacancy's energy by 0.10 eV, which is included. A learned potential (PET-OMat) gave DFT its first guess, and found no other low minimum by pushing the atoms around this vacancy.", "The crystal lies above a mixture that has elemental Cu, so Cu's chemical potential in it may be above the element's, which would raise the energy by as much."]}, "run_times": {"this_property": ["The learned potential PET-OMat, relaxations of a supercell with a vacancy (47 atoms, 1 defect position): 31 s on 16 vCPUs (AMD EPYC).", "r²SCAN relaxation in a fixed cell, 2 runs (16 k-points, 4 steps): 22 s (47 atoms) and 23 s (48 atoms) on 16 vCPUs (AMD EPYC).", "r²SCAN single point, 5 runs: from 9 s (8 atoms, 750 k-points) to 80 s (47 atoms, 5×5×5 k-mesh) on 16 vCPUs, summing to 3.6 min.", "r²SCAN single point (8 atoms, 96 k-points): 11 s on 4 vCPUs (Intel Xeon).", "Together these used 79 vCPU-minutes.", "Its runs, timed or not, include those on the perfect crystal, but not any shared ones behind its element's energy."]}}